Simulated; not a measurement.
{"formula": "FrCuCl6", "space_group": "P-1", "property": "effective masses", "method": {"name": "r²SCAN+rVV10 without spin–orbit coupling or phonons, as the bare bands' conductivity masses, averaged over each edge's carriers at 300 K", "program": "The DFT code and BoltzTraP2 26.3.1"}, "notes": ["A carrier's mass is the harmonic mean over directions.", "The distance to the next band is the least at one k-point, among the states within 0.1 eV of the edge.", "Values are capped at 50 mₑ. A heavier mass is only rough, and the interpolation's noise can make it far too light.", "Coordinates of k are in the reciprocal axes of the conventional cell.", "The remaining notes are on the crystal's structure and ground state.", "Nearly all the compounds of Fr from which the hull is built are copies of like elements' compounds, so a missing competing phase is likelier than usual.", "r²SCAN binds monovalent Cu in halides too weakly against divalent Cu and the metal, by 0.3 to 0.5 eV for each Cu atom in our tests against measurement. So it makes the real CuCl, CuBr and CuI unstable, and halides with less Cu too stable.", "r²SCAN+rVV10 puts Cu's and Ag's filled d levels too high, so such a compound's gap is typically 1 to 2 eV too narrow, and can close."], "caution": "Some of these results are doubtful; see the notes after them.", "values": {"electron_mass_mₑ": 6.8, "electron_masses_by_direction_mₑ": {"along b": 2.5, "at 13° from [10−1]": 38, "at 22° from the normal to the bc plane": "over 50"}, "electron_density_of_states_mass_mₑ": 13, "effective_density_of_conduction_states_at_300_K_per_cm3": 1.1e+21, "conduction_bottom_at": "near k = (0.34, 0.51, −0.39)", "distance_to_the_next_conduction_band_eV": 1.62, "hole_mass_mₑ": 4.3, "hole_masses_by_direction_mₑ": {"at 11° from b": 2.5, "at 16° from [10−1]": 3.9, "at 26° from the normal to the bc plane": 26}, "hole_density_of_states_mass_mₑ": 8.4, "effective_density_of_valence_states_at_300_K_per_cm3": 6.1e+20, "valence_top_at": "zone-boundary point k = (0, 0, 0.5)", "distance_to_the_next_valence_band_eV": 0.4}, "structure": {"cell": {"a": 5.955, "b": 6.958, "c": 6.6, "alpha": 75.85, "beta": 98.19, "gamma": 68.29}, "sites": [["Fr", "1a", 0, 0, 0], ["Cu", "1f", 0.5, 0, 0.5], ["Cl", "2i", 0.181, 0.4273, 0.0974], ["Cl", "2i", 0.3199, 0.7901, 0.616], ["Cl", "2i", 0.3579, 0.1971, 0.6997]], "relaxed_in": "r²SCAN+rVV10", "starting_structure": "a guess, made by putting other elements into another crystal's structure, with its cell estimated from like compounds, by learned potentials and a fit to DFT's volumes"}, "ground_state": {"method": "r²SCAN+rVV10", "program": "dft", "energy_above_hull_meV_per_atom": 57, "magnetic_order": "none"}, "notes_on_the_results": {"notes": ["Electrons, whose edge lies at a point near k = (0.34, 0.51, −0.39): 2.45 mₑ along b, 37.8 at 13° from [10−1] and 140 at 22° from the normal to the bc plane, with a harmonic mean of 6.78. Their density-of-states mass, with all bands and valleys, is 12.6 mₑ. At the edge's own wavevector, the next band lies 1.84 eV higher. Among the states within 0.1 eV of the edge, that vertical distance falls to about 1.62 eV.", "The gap of these bands, 0.80 eV, is well under HSE06's with spin–orbit coupling, 1.78, but HSE06 can overstate the gaps of such compounds, so either may be the nearer."], "on_the_method": {"known_error": "We have no test on bands as narrow as its electrons' and holes', whose masses depend strongly on the functional, and whose real carriers often hop as small polarons."}}, "run_times": {"this_property": ["r²SCAN+rVV10 single point with band energies, 4 runs (8 atoms, 96 k-points): from 12 s (bands at 320 k-points) to 28 s (bands at 307 k-points) on 16 vCPUs, summing to 77 s.", "r²SCAN+rVV10 single point with band energies (8 atoms, 96 k-points, bands at 2 k-points): 41 s on 4 vCPUs (Intel Xeon).", "BoltzTraP2, band interpolation and Boltzmann transport (8 atoms, 3 bands, 390 irreducible k-points): 5 s on 4 vCPUs (Intel Xeon).", "Together these used 24 vCPU-minutes."]}}